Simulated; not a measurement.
{"formula": "YAuSi", "space_group": "P6_3/mmc", "property": "orbital make-up of the electronic states", "method": {"name": "r²SCAN, with Löwdin's projections of the states", "program": "our DFT code", "known_error": "In our tests on 61 crystals, our DFT code and VASP agreed within 0.05 eV on a centre and 1 point on a share nine times in ten, but another choice of orbitals often changes a share by 10 to 60% of itself, and typically moves a centre by 0.1 eV, or by 0.3 for an early metal's d and 0.7 for a metal's p."}, "notes": ["Our DFT code projects the states on free atoms' orbitals, made orthogonal by Löwdin's method, and our own script averages over energy, so counts and shares are approximate.", "A shell's centre is the mean energy of the middle 80% of its filled states, over all its element's atoms, and its marks are the means around their 10% and 90% points. Its count includes its share of the bonds, so a formally empty shell has one too.", "Energies are from the Fermi level, and states are counted down to −12 eV, or −17 for Y 4d and Si 3p. A shell may have gaps between its marks, so its centre is a mean and needn't be a level. Weight in a distant band can pull a mark far out, and the centre too.", "Densities of states are of both spins, and are converged to about 5%, except beside narrow peaks and in dips. Those at the Fermi level are averaged over about 0.1 eV, so beside a steep edge they take in its tail.", "The rest of the states lies in shells that aren't named, such as most elements' outer s, or in no orbital, as between the atoms. Most metals' empty p shells aren't projected on, so their neighbours' counts and shares take in part of that weight.", "The d shell of Y is wide enough to take in part of the neighbours' states, so its weight in the filled states and at the Fermi level can be too high.", "These states are calculated without spin–orbit coupling, which would split Au 5d.", "The remaining notes are on the crystal's structure and ground state.", "A measured crystal that otherwise matches it is reported with a distortion to a lower symmetry, which the calculated one lacks."], "values": {"filled_shells": {"Y 4d": {"electrons_per_atom": 2.0, "centre_eV": -2.81, "lower_mark_eV": -7.6, "upper_mark_eV": -0.5}, "Au 5d": {"electrons_per_atom": 9.5, "centre_eV": -5.72, "lower_mark_eV": -6.9, "upper_mark_eV": -4.2}, "Si 3p": {"electrons_per_atom": 3.4, "centre_eV": -2.98, "lower_mark_eV": -6.6, "upper_mark_eV": -0.7}}, "states_at_the_fermi_level_per_eV_per_atom": 0.44, "mean_states_per_eV_per_atom_in_ranges_from_the_fermi_level": {"−1.5 to 0 eV": 0.52, "−0.3 to 0 eV": 0.28, "0 to 0.3 eV": 0.47, "0 to 1.5 eV": 0.41}, "shares_at_the_fermi_level_percent": {"Y 4d": 64, "Si 3p": 13, "Au 5d": 4, "the rest": 18}, "states_at_the_fermi_level_per_eV_per_atom_of_its_element": {"Y 4d": 0.85, "Au 5d": 0.056, "Si 3p": 0.18}}, "structure": {"cell": {"a": 4.247, "c": 7.947}, "sites": [["Y", "2a", 0, 0, 0], ["Au", "2c", "1/3", "2/3", 0.25], ["Si", "2d", "1/3", "2/3", 0.75]], "relaxed_in": "r²SCAN", "starting_structure": "a measured one from the Crystallography Open Database"}, "ground_state": {"method": "r²SCAN", "program": "our DFT code", "energy_above_hull_meV_per_atom": 0, "magnetic_order": "none"}, "notes_on_the_results": {"notes": ["Within 1.5 eV of the Fermi level the density of states, per eV and atom and averaged over about 0.1 eV, is highest (1.04) at −0.75 eV. It stays above half of that from −1.53 to −0.58 eV. Within 1.5 eV of the Fermi level it is lowest (0.17) at −0.30 eV.", "The remaining notes are on the crystal's structure and ground state.", "The crystal's relaxation began in space group P6_3mc with 6 atoms in the primitive cell, and ended within 0.03 Å of the higher symmetry of space group P6_3/mmc."]}, "run_times": {"this_property": ["Our DFT code, r²SCAN single point with density of states (6 atoms, 500 k-points, 2,916-point k-mesh for the density of states): 21 s on 4 vCPUs (AMD EPYC)."]}}